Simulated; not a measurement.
{"formula": "EuFe2As2", "space_group": "I4/mmm", "property": "thermal expansion", "method": {"name": "the quasi-harmonic approximation to first order (Grüneisen's relation), by finite displacements in r²SCAN", "program": "The DFT code for the forces and stresses, with our own scripts for the phonons and their sums", "known_error": "In our test of r²SCAN on 24 metals, mostly elements, the mean coefficient near 300 K was typically 10% from the measured one, and nine in ten were within 27%, while along an axis r²SCAN and PBEsol differed by up to 7 × 10⁻⁶/K in seven metals, and by 17 in a layered one."}, "notes": ["The phonons are frozen waves at 4 special wavevectors, in supercells of up to 40 atoms, with the crystal pulled and pushed by up to 0.8%.", "The modes and the stiffness are kept as at 0 K, so above 300 K a real crystal's coefficient usually rises further than these do.", "The full quasi-harmonic approximation, which lets the crystal soften as it swells, is no surer than the first order. Here the full approximation takes each frequency as a straight line in the strain. In our test on seven cubic crystals, a fifth to a third of its rise over the first-order value came from that simplification.", "The listed modes are at the volume of 0 K, and their Grüneisen parameters are for pressure from all sides. A single mode's is less sure than a group's, above all at a low frequency.", "In a metal the axes are much less sure than their mean.", "Left out are defects, melting and other changes of phase, and any anharmonicity beyond the modes' shift with strain.", "The spins are held in their order of 0 K at every temperature, so the change of volume as that order is lost, as in Invar, is left out too, as is their heat capacity.", "Heat's excitation of an ion's low-lying d or f levels isn't calculated, so where such levels are unequally filled the axes can be far off.", "In our test of r²SCAN on magnetic metals, the mean coefficient was 1% too high for Fe, 18% too high for Co, 19% too low for Ni (against values from memory), and 2.4 times the measured one for Cr, which is near its Néel point.", "A mean coefficient is over the directions, and at one temperature unless a range is named. The bulk moduli are Reuss's bound. Those at 0 and 300 K are the static lattice's at those temperatures' volumes, so they have only the softening that comes from swelling. The modes are grouped by frequency, and their Grüneisen parameters are weighted by heat capacity. Those, the thermal pressures and any compliances are at the volume of 0 K with zero-point motion, and the mean coefficient is the thermal pressure over three times the modulus there.", "Wavevectors q are in the reciprocal axes of the conventional cell.", "The remaining notes are on the crystal's structure and ground state.", "r²SCAN can make the volume of a compound of divalent Eu 5% too small.", "r²SCAN puts europium's filled 4f states too high, which often closes a gap.", "In square sheets of Fe in tetrahedra, r²SCAN gives moments that are too large, and often a gap. Real crystals with such sheets are mostly metals, with smaller moments or, as in FeSe and LiFeAs, no magnetic order.", "r²SCAN can give a metal moments that are too large, or that the real one lacks, and can choose the wrong order."], "caution": "Some of these results are doubtful; see the notes after them.", "values": {"mean_linear_expansion_at_300_K_1e-6_per_K": 14.8, "expansion_by_axis_at_300_K_1e-6_per_K": {"a": 14.2, "b": 14.2, "c": 15.8}, "thermal_pressure_by_axis_at_300_K_MPa_per_K": {"a": 2.9, "b": 2.9, "c": 2.4}, "compliances_at_0_K_per_TPa": {"S11 + S12": 8.48, "S13": -4.48, "S33": 17.8}, "mean_linear_expansion_by_temperature_1e-6_per_K": {"100 K": 11.2, "200 K": 14.1, "300 K": 14.8, "400 K": 14.9, "500 K": 14.9, "700 K": 14.8, "1000 K": 14.4, "1300 K": null}, "mean_linear_expansion_from_300_to_1000_K_1e-6_per_K": 14.7, "fully_quasi_harmonic_expansion_at_300_K_1e-6_per_K": 15.9, "electrons_part_of_expansion_1e-6_per_K": -0.5, "mean_gruneisen_parameter_at_300_K": 1.26, "mean_frequency_by_third_of_the_modes_cm-1": {"lowest": 71, "middle": 145, "highest": 247}, "gruneisen_parameter_by_third_of_the_modes": {"lowest": 1.8, "middle": 1.1, "highest": 1.1}, "part_of_mean_expansion_by_third_of_the_modes_1e-6_per_K": {"lowest": 7.1, "middle": 4.1, "highest": 4.1}, "thermal_pressure_at_300_K_MPa_per_K": 2.6, "zero_point_swelling_percent_of_volume": 0.48, "volume_at_300_K_Å3_per_atom": 19.37, "density_at_300_K_g_per_cm3": 7.09, "static_bulk_modulus_GPa": 60, "bulk_modulus_at_0_K_GPa": 59, "bulk_modulus_at_300_K_GPa": 57, "heat_capacity_at_constant_pressure_at_300_K_J_per_K_mol_atoms": 24.3, "specific_heat_at_300_K_J_per_g_K": 0.294, "electrons_part_of_heat_capacity_J_per_K_mol_atoms": 0.3, "calculated_wavevectors": [{"at": "q = (1/4, 0, 1/4)", "percent_of_zone": 25.0, "modes_as_cm-1_and_gruneisen_parameter": [[42, 2.1], [48, 2.4], [73, 2.1], [79, 2.2], [81, 1.8], [89, 1.1], [93, 1.4], [133, 0.7], [178, 0.9], [200, 1.13], [237, 1.18], [243, 1.15], [247, 1.02], [252, 1.07], [266, 1.13]]}, {"at": "q = (1/4, 0, 3/4)", "percent_of_zone": 25.0, "modes_as_cm-1_and_gruneisen_parameter": [[50, 0.7], [55, 2.5], [66, 2.0], [68, 1.0], [86, 1.9], [90, 1.5], [98, 1.8], [139, 0.8], [166, 0.8], [197, 1.09], [234, 1.19], [242, 1.18], [250, 1.08], [253, 1.05], [268, 1.1]]}, {"at": "q = (1/2, 1/4, 1/4)", "percent_of_zone": 25.0, "modes_as_cm-1_and_gruneisen_parameter": [[58, 3.5], [75, 0.9], [79, 2.1], [85, 0.5], [87, 1.0], [108, 1.0], [123, 1.3], [155, 0.9], [167, 0.9], [202, 1.05], [213, 1.01], [241, 1.21], [245, 1.17], [259, 1.19], [268, 1.17]]}, {"at": "q = (1/2, 1/4, 1/4)", "percent_of_zone": 25.0, "modes_as_cm-1_and_gruneisen_parameter": [[60, 3.3], [67, 0.8], [76, 2.2], [89, 0.8], [95, 1.0], [97, 0.7], [132, 1.2], [158, 0.9], [163, 0.9], [204, 1.04], [212, 1.02], [240, 1.22], [246, 1.16], [253, 1.19], [272, 1.14]]}]}, "measured": ["Measured: bulk modulus 39.3 GPa (tetragonal, powder, 300 K, high-pressure XRD).", "Measured: volume 18.50 Å³/atom (diffraction)."], "structure": {"cell": {"a": 3.932, "c": 12.344}, "sites": [["Eu", "2a", 0, 0, 0], ["Fe", "4d", 0, 0.5, 0.25], ["As", "4e", 0, 0, 0.3648]], "relaxed_in": "r²SCAN", "starting_structure": "a measured one from the Crystallography Open Database"}, "ground_state": {"method": "r²SCAN", "program": "dft", "energy_above_hull_meV_per_atom": 0, "magnetic_order": "antiferromagnetic"}, "notes_on_the_results": {"notes": ["As a check, a set that samples the zone more coarsely (4 special wavevectors, in supercells of up to 20 atoms) gives a mean coefficient of 14.3 × 10⁻⁶/K and a mean Grüneisen parameter of 1.22, both at 300 K. Along an axis the two sets' coefficients differ by up to 0.7 × 10⁻⁶/K. Both sets were chosen from the lattice alone, since none of the learned potentials could guide the choice.", "By 1300 K its length along an axis has changed by over 1.7%, beyond which this first-order theory isn't trusted. At face value, and if the crystal stays solid, its mean coefficient is 13.9 × 10⁻⁶/K at 1300 K, which isn't counted as a result.", "In the coarser set of wavevectors, the Grüneisen parameters of the groups of modes differ by up to 0.13, and their mean frequencies by up to 1%.", "No mode at these wavevectors has a negative Grüneisen parameter.", "In DFT the crystal has no imaginary mode at the wavevectors that were calculated for these numbers, at the volume that it has at rest. The electrons are smeared by 0.25 eV, which can hide an instability that comes from states near the Fermi level. But in the learned potential PET-OMat, which relaxes the structure in place of DFT, the crystal doesn't keep its structure. None of the distortions that DFT tried, which a separate search in learned potentials chose and which were frozen in with nothing relaxed, lowers its energy by as much as 0.3 meV per atom. If it has a very soft mode after all, so few wavevectors miss what that adds.", "Eu keeps one valence at every temperature here, though in some real metals that changes, and the volume with it.", "A wavevector is listed more than once where its magnetic state makes waves of that name unlike.", "A separate calculation of its harmonic spectrum, by frozen waves, found no imaginary mode at its own wavevectors.", "The remaining notes are on the crystal's structure and ground state.", "In its magnetic order, a distortion strains the crystal by up to 2.0%, which is averaged out in the structure that is given."]}, "run_times": {"this_property": ["The learned potential PET-OMat, relaxation (5 atoms): 15 s on 4 vCPUs (AMD EPYC).", "The learned potential PET-OMat, search for soft phonons and shears in small supercells, with nothing relaxed (10-atom unit cell, 33 irreducible q-points): 66 s on 4 vCPUs (AMD EPYC).", "The learned potential PET-MAD, search for soft phonons and shears in small supercells, with nothing relaxed (10-atom unit cell, 33 irreducible q-points): 1.8 min on 4 vCPUs (AMD EPYC).", "r²SCAN single point, 230 runs (spin-polarised): from 26 s (10 atoms, 490 k-points) to 4.2 min (40 atoms, 48 k-points) on 16 vCPUs, summing to 8.7 h.", "Together these used 139 vCPU-hours."]}}